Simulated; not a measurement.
{"formula": "TaRh5Zn4", "space_group": "P4/mmm", "property": "orbital make-up of the electronic states", "method": {"name": "r²SCAN, with Löwdin's projections of the states", "program": "our DFT code", "known_error": "In our tests on 61 crystals, our DFT code and VASP agreed within 0.05 eV on a centre and 1 point on a share nine times in ten, but another choice of orbitals often changes a share by 10 to 60% of itself, and typically moves a centre by 0.1 eV, or by 0.3 for an early metal's d and 0.7 for a metal's p."}, "notes": ["Our DFT code projects the states on free atoms' orbitals, made orthogonal by Löwdin's method, and our own script averages over energy, so counts and shares are approximate.", "A shell's centre is the mean energy of the middle 80% of its filled states, over all its element's atoms, and its marks are the means around their 10% and 90% points. Its count includes its share of the bonds, so a formally empty shell has one too.", "In our tests against measurement (in arXiv:1505.05245 and arXiv:2007.11150), r²SCAN put the d states of Zn and Cd 1.6 to 3.2 eV too high.", "Energies are from the Fermi level, and states are counted down to −12 eV, or −17 for Ta 5d and Zn 3d. A shell may have gaps between its marks, so its centre is a mean and needn't be a level. Weight in a distant band can pull a mark far out, and the centre too.", "Densities of states are of both spins, and are converged to about 5%, except beside narrow peaks and in dips. Those at the Fermi level are averaged over about 0.1 eV, so beside a steep edge they take in its tail.", "The rest of the states lies in shells that aren't named, such as most elements' outer s, or in no orbital, as between the atoms. Most metals' empty p shells aren't projected on, so their neighbours' counts and shares take in part of that weight.", "These states are calculated without spin–orbit coupling, which would split Ta 5d."], "values": {"filled_shells": {"Ta 5d": {"electrons_per_atom": 3.8, "centre_eV": -4.01, "lower_mark_eV": -6.0, "upper_mark_eV": -1.2}, "Rh 4d": {"electrons_per_atom": 8.6, "centre_eV": -2.56, "lower_mark_eV": -5.2, "upper_mark_eV": -0.7}, "Zn 3d": {"electrons_per_atom": 10.0, "centre_eV": -6.94, "lower_mark_eV": -7.4, "upper_mark_eV": -6.0}}, "states_at_the_fermi_level_per_eV_per_atom": 0.39, "mean_states_per_eV_per_atom_in_ranges_from_the_fermi_level": {"−1.5 to 0 eV": 0.94, "−0.3 to 0 eV": 0.42, "0 to 0.3 eV": 0.44, "0 to 1.5 eV": 0.47}, "shares_at_the_fermi_level_percent": {"Rh 4d": 63, "Ta 5d": 15, "Zn 3d": 1, "the rest": 21}, "states_at_the_fermi_level_per_eV_per_atom_of_its_element": {"Ta 5d": 0.57, "Rh 4d": 0.48, "Zn 3d": 0.014}}, "structure": {"cell": {"a": 3.084, "c": 14.643}, "sites": [["Ta", "1a", 0, 0, 0], ["Rh", "1d", 0.5, 0.5, 0.5], ["Rh", "2h", 0.5, 0.5, 0.1026], ["Rh", "2h", 0.5, 0.5, 0.3022], ["Zn", "2g", 0, 0, 0.2104], ["Zn", "2g", 0, 0, 0.4027]], "relaxed_in": "r²SCAN", "starting_structure": "a calculated one from the Alexandria database"}, "ground_state": {"method": "r²SCAN", "program": "our DFT code", "energy_above_hull_meV_per_atom": 94, "magnetic_order": "none"}, "notes_on_the_results": {"notes": ["Within 1.5 eV of the Fermi level the density of states, per eV and atom and averaged over about 0.1 eV, is highest (1.25) at −0.70 eV. Within 1.5 eV of the Fermi level it is lowest (0.39) at the Fermi level."]}, "run_times": {"this_property": ["Our DFT code, r²SCAN single point with density of states (10 atoms, 432 k-points, 2,205-point k-mesh for the density of states): 15 s on 16 vCPUs (AMD EPYC)."]}}